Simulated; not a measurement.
{"formula": "NiIrGaAl", "space_group": "P4mm", "property": "plasma frequency and Fermi velocity", "method": {"name": "r²SCAN", "program": "The DFT code and BoltzTraP2 26.3.1", "known_error": "In our tests on 28 metals, its plasma frequencies missed the measured ones by 13% in the median and were mostly too high, most of all in the magnets Fe and FeSn, at 1.7 and 2.6 times the measured."}, "notes": ["BoltzTraP2 interpolated the bands from 354 irreducible k-points. The sums over the Fermi surface are at 300 K, without spin–orbit coupling. The plasma frequency is Drude's, unscreened. All electrons are taken to have one mean free path λ, which isn't calculated. Correlations that make electrons heavier are left out."], "structure": {"cell": {"a": 2.942, "c": 5.898}, "sites": [["Ni", "1a", 0, 0, 0], ["Ir", "1a", 0, 0, 0.4962], ["Ga", "1b", 0.5, 0.5, 0.7695], ["Al", "1b", 0.5, 0.5, 0.2389]], "relaxed_in": "r²SCAN", "starting_structure": "a calculated one from the Alexandria database"}, "values": {"plasma_frequency_eV": 4.96, "rms_fermi_velocity_1e5_m_per_s": 5.85, "resistivity_times_mean_free_path_1e-16_ohm_m2": 12.3, "lowest_plasma_frequency_eV": 4.93, "highest_plasma_frequency_eV": 5.03, "resistivity_times_mean_free_path_along_best_axis_1e-16_ohm_m2": 10.6, "resistivity_times_mean_free_path_along_worst_axis_1e-16_ohm_m2": 13.3}, "ground_state": {"method": "r²SCAN", "program": "dft", "energy_above_hull_meV_per_atom": 101, "magnetic_order": "none"}, "notes_on_the_results": {"notes": ["The plasma frequency is 4.93 eV in the ab plane and 5.03 along c, with a root mean square of 4.96. On their own k-mesh, these sums have 0.35 states per eV and atom at the Fermi level.", "The resistivity times λ is 13.3 × 10⁻¹⁶ Ω m² in the ab plane and 10.6 along c, with a harmonic mean of 12.3."]}, "run_times": {"this_property": ["r²SCAN single point with band energies, 3 runs (4 atoms, 968 k-points): from 8 s (bands at 354 k-points) to 21 s (bands at 320 k-points) on 4 vCPUs, summing to 44 s.", "BoltzTraP2, band interpolation and Boltzmann transport, 2 runs (4 atoms): 12 s (4 bands, 147 irreducible k-points) and 15 s (5 bands, 354 irreducible k-points) on 4 vCPUs (AMD EPYC).", "Together these used 4.7 vCPU-minutes."]}}